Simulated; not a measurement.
{"material": "AlN with Gd on 8.33% of the cation sites, as a (0001) film at +3% biaxial strain", "series": ["AlN with 4 X on cation sites, in a cell of 48 formula units, as a film at +3% strain: the element X changes", "AlN with 4 Gd on cation sites, in a cell of 48 formula units, as a film: the strain changes", "AlN with n Gd on cation sites, in a cell of 48 formula units, as a film at +3% strain: the number n changes"], "method": "Plane-wave PAW DFT in our DFT code, with static nuclei, in a neutral periodic cell of 48 formula units, Al44Gd4N48. Structures were searched with the learned potential PET-MAD, which also proposed the steps, and relaxed on r²SCAN+rVV10's forces at the k-point (¼, ¼, ¼). Values in r²SCAN, PBEsol and LDA are each relaxed again in that functional, on its own lattice, and HSE06's are single points on the r²SCAN+rVV10 structures. Energies, gaps and charges are taken on four k-points that include Γ, after a search for lower electronic states, which also tries spin in the main method, and in the others if the gap is narrow. A gap is between the last filled and the first empty level there, a defect's included. The smooth cutoff is centred at 570 eV, or 510 eV in HSE06. The film is a bulk cell with no surfaces, whose plane is held at this strain from the same composition's stress-free wurtzite phase (positive is tensile). Its height is free. The cations are in one fixed quasi-random arrangement. The 4f shell of Gd is held in the core. Coordinations are Hoppe's effective ones, with their weighted bond lengths. The dopants' and vacancies' sites aren't searched again in the reversed state, so it can differ in energy. Uniform reversal is a climbing elastic band on which the columns of atoms along c are held in step. The atoms are otherwise free. A barrier is its top over the starting state. That top wasn't tested for a second unstable direction, so a lower way may lie beside it. The polarisation is half the charge that a reversal moves along c, by Berry phases. Those phases, and the images' and the reversed state's energies, are at (¼, ¼, ¼). The steepest slope is the field along c at which the band's own path would run downhill throughout. Nothing is relaxed in a field, so it only estimates the intrinsic coercive field. Real films switch by nuclei and moving walls, at lower fields. The free path holds no atoms, and its barrier depends on the cell's size. It was searched with PET-MAD, on which its way between the saddles rests. The other methods have only the saddle that is highest in the main one.", "known_errors": ["The checks against measurements give mean differences, for r²SCAN+rVV10 unless another method is named. Our marks were set beforehand. A value's is in brackets, and changes between compositions or stresses have to be within 50% of their size, with 80% going the right way.", "The polarisation, against the remanent one of AlScN, AlBN, AlYN, AlGdN, GaScN and ZnMgO films: 7% off on 15 values (mark 10%); the changes are 37% off; 6 of 6 go the right way. This met our marks.", "The steepest slope of a uniform reversal's energy against its polarisation, in stress-free cells, against alloy films' coercive fields: 4.0 times as large on 9 values (mark 50%). This missed our marks. In clamped AlScN it's 6 times. Films switch by nuclei and moving walls.", "That slope's relative changes, against those of coercive fields: the changes are 39% off; 12 of 14 go the right way. This met our marks.", "Barriers have no measured values. Other dopants weren't checked, nor the effects of vacancies.", "VASP's r²SCAN+rVV10 differs by 1% on 6 barriers (of 228 meV per formula unit on average).", "In undoped crystals, on 24 barriers (of 409 meV per formula unit on average), the differences from the RPA are 3% for r²SCAN+rVV10, 4% for r²SCAN, 8% for PBEsol, 4% for LDA and 2% for HSE06.", "The free path is searched twice, the second time harder, and the lower sound one is kept. ", "Our DFT code warns that the Berry phases' mesh is coarse, but 2×2×4 k-points changed 7 polarisations by 0.2% at most.", "Another quasi-random arrangement of the dopants changed 12 uniform barriers by 4% on average, and 19 meV per formula unit at most."], "starting_state": {"r²SCAN+rVV10": {"a_A": 3.264, "c_A": 4.927, "c_over_a": 1.509, "mean_u": 0.3937, "least_and_most_buckling_of_a_column_A": [0.33, 0.58], "volume_per_cation_site_A3": 22.72, "by_element": {"Al": {"coordination": 4.0, "bond_A": 1.926, "bader_charge_e": 2.49}, "Gd": {"coordination": 4.3, "bond_A": 2.261, "bader_charge_e": 1.9}, "N": {"coordination": 3.8, "bond_A": 1.934, "bader_charge_e": -2.44}}, "mean_stress_in_the_plane_GPa": 11.1}, "gap_eV": {"r²SCAN+rVV10": 3.84, "HSE06": 4.55}}, "uniform_reversal": {"by the layered hexagonal structure": {"motion": "Each buckled layer flattens, and buckles the other way.", "barrier_meV_per_formula_unit": {"r²SCAN+rVV10": 225.9, "r²SCAN": 233.6, "PBEsol": 189.6, "LDA": 190.4, "HSE06": 225.2}, "polarisation_uC_per_cm2": {"r²SCAN+rVV10": 112.7, "r²SCAN": 112.9, "PBEsol": 110.7, "LDA": 112.1}, "steepest_slope_as_a_field_there_and_back_MV_per_cm": {"r²SCAN+rVV10": [23.5, 23.4], "r²SCAN": [24.1, 23.8], "PBEsol": [20.2, 20.0], "LDA": [20.8, 20.6]}, "reversed_state's_energy_meV_per_formula_unit": {"r²SCAN+rVV10": 0.7, "r²SCAN": 0.7, "PBEsol": 0.5, "LDA": 0.6}, "r²SCAN+rVV10": {"anions'_mean_travel_against_the_cations_A": 1.047, "effective_charge_of_an_anion_over_that_travel_e": -3.05, "images": {"charge_switched_uC_per_cm2": [0.0, 7.8, 18.6, 33.4, 53.4, 80.3, 112.6, 144.6, 171.7, 192.0, 206.8, 217.5, 225.4], "energy_meV_per_formula_unit": [0.0, 12.5, 45.9, 94.6, 150.8, 203.2, 226.0, 203.6, 151.3, 94.7, 46.3, 13.2, 0.7], "largest_force_left_eV_per_A": 0.08}}, "top": {"r²SCAN+rVV10": {"a_A": 3.264, "c_A": 4.391, "c_over_a": 1.345, "mean_u": 0.4998, "least_and_most_buckling_of_a_column_A": [-0.01, 0.01], "volume_per_cation_site_A3": 20.25, "by_element": {"Al": {"coordination": 4.0, "bond_A": 1.899, "bader_charge_e": 2.52}, "Gd": {"coordination": 4.7, "bond_A": 2.209, "bader_charge_e": 1.84}, "N": {"coordination": 3.8, "bond_A": 1.905, "bader_charge_e": -2.46}}, "mean_stress_in_the_plane_GPa": -12.1}, "gap_eV": {"r²SCAN+rVV10": 2.91, "HSE06": 3.65}}}}, "lowest_free_path_found": {"search": "PET-MAD relaxed 10 paths, towards 1 reversed state. The one that was kept, by its r²SCAN+rVV10 top, began as the route by the layered hexagonal structure, taken by single columns. It has 18 high summits in PET-MAD, of which r²SCAN+rVV10 refined 2.", "barrier_meV_per_formula_unit": {"r²SCAN+rVV10": 62.0, "r²SCAN": 59.5, "PBEsol": 59.9, "LDA": 62.1, "HSE06": 59.4}, "r²SCAN+rVV10": {"barrier_eV_per_cell": 2.98, "barrier_over_the_lowest_uniform_one": 0.27, "columns_at_the_top": {"under a fifth of the way": 16, "on their way": 1, "over four fifths of the way": 7}}, "top": {"r²SCAN+rVV10": {"a_A": 3.264, "c_A": 4.961, "c_over_a": 1.52, "mean_u": 0.4624, "least_and_most_buckling_of_a_column_A": [-0.6, 0.6], "volume_per_cation_site_A3": 22.88, "by_element": {"Al": {"coordination": 3.9, "bond_A": 1.919, "bader_charge_e": 2.49}, "Gd": {"coordination": 4.4, "bond_A": 2.273, "bader_charge_e": 1.91}, "N": {"coordination": 3.8, "bond_A": 1.926, "bader_charge_e": -2.44}}, "mean_stress_in_the_plane_GPa": 9.5}, "gap_eV": {"r²SCAN+rVV10": 3.46, "HSE06": 4.16}}}, "changes": {"from": "AlN with Gd on 8.33% of the cation sites, as a (0001) film at 0% biaxial strain", "the barrier to uniform reversal by the layered hexagonal structure, in meV per formula unit": {"r²SCAN+rVV10": -198.8, "r²SCAN": -194.6, "PBEsol": -194.0, "LDA": -202.5, "HSE06": -195.3, "methods_agree_on_the_sign": "yes"}, "the barrier on the lowest free path found, in meV per formula unit": {"r²SCAN+rVV10": -9.7, "r²SCAN": -8.9, "PBEsol": -10.7, "LDA": -11.3, "HSE06": -8.9, "methods_agree_on_the_sign": "yes"}, "the polarisation that reverses by the layered hexagonal structure, in μC/cm²": {"r²SCAN+rVV10": -14.6, "r²SCAN": -14.2, "PBEsol": -15.5, "LDA": -16.1, "methods_agree_on_the_sign": "yes"}}, "r²SCAN+rVV10_structure_at_the_top_by_the_layered_hexagonal_structure": {"cell_A": [[9.791, 0.0, 0.0], [0.0, 11.306, 0.0], [0.0, 0.0, 8.781]], "fractional_positions": {"Al": "0.9980 0.0031 0.9735; 0.1637 0.2508 0.9739; 0.0019 0.1673 0.2201; 0.1601 0.4165 0.2112; 0.9927 0.0024 0.4738; 0.1603 0.2519 0.4726; 0.0002 0.1677 0.7266; 0.1579 0.4167 0.7347; 0.9967 0.5002 0.9729; 0.1609 0.7509 0.9721; 0.0035 0.6659 0.2203; 0.1593 0.9151 0.2120; 0.9917 0.4991 0.4741; 0.1570 0.7520 0.4756; 0.0004 0.6639 0.7274; 0.1583 0.9164 0.7351; 0.3298 0.9996 0.9736; 0.5030 0.2420 0.9842; 0.3288 0.1696 0.2106; 0.5044 0.4089 0.2158; 0.5071 0.2436 0.4606; 0.3293 0.1642 0.7366; 0.3288 0.5031 0.9776; 0.4990 0.7532 0.9618; 0.3273 0.6751 0.2091; 0.4998 0.9223 0.2103; 0.5030 0.7543 0.4881; 0.3262 0.6761 0.7374; 0.5044 0.9197 0.7365; 0.6713 0.9992 0.9729; 0.8346 0.2477 0.9744; 0.6718 0.1625 0.2198; 0.8385 0.4090 0.2193; 0.6755 0.9987 0.4741; 0.8347 0.2479 0.4720; 0.6723 0.1588 0.7263; 0.8398 0.4128 0.7275; 0.6737 0.4973 0.9735; 0.8383 0.7529 0.9641; 0.8390 0.9213 0.2206; 0.6780 0.4961 0.4734; 0.8398 0.7535 0.4850; 0.6724 0.6693 0.7264; 0.8372 0.9184 0.7270", "Gd": "0.3308 0.9985 0.4732; 0.5011 0.4093 0.7259; 0.3292 0.5050 0.4687; 0.6672 0.6704 0.2246", "N": "0.0001 0.0055 0.2175; 0.1641 0.2514 0.2159; 0.0003 0.1651 0.4759; 0.1414 0.4092 0.4694; 0.9990 0.0037 0.7296; 0.1663 0.2514 0.7304; 0.9995 0.1678 0.9707; 0.1623 0.4166 0.9775; 0.9963 0.5016 0.2178; 0.1627 0.7499 0.2157; 0.9995 0.6617 0.4784; 0.1382 0.9085 0.4712; 0.9979 0.4993 0.7292; 0.1598 0.7536 0.7319; 0.9980 0.6648 0.9693; 0.1613 0.9168 0.9761; 0.3292 0.0022 0.2064; 0.5011 0.2410 0.2161; 0.3315 0.1913 0.4714; 0.5240 0.4055 0.4561; 0.3277 0.9966 0.7407; 0.5025 0.2199 0.7271; 0.3304 0.1682 0.9752; 0.5003 0.4130 0.9869; 0.3320 0.5036 0.2053; 0.4783 0.7645 0.2176; 0.3306 0.6964 0.4775; 0.5252 0.9110 0.4780; 0.3101 0.5125 0.7393; 0.4999 0.7514 0.7320; 0.3311 0.6720 0.9702; 0.5018 0.9204 0.9683; 0.6696 0.9971 0.2164; 0.8370 0.2456 0.2241; 0.6714 0.1616 0.4677; 0.8357 0.4119 0.4733; 0.6727 0.9969 0.7306; 0.8325 0.2479 0.7221; 0.6716 0.1645 0.9781; 0.8370 0.4112 0.9731; 0.6728 0.4799 0.2148; 0.8579 0.7629 0.2264; 0.6685 0.6644 0.4912; 0.8350 0.9179 0.4763; 0.6896 0.5070 0.7307; 0.8388 0.7538 0.7222; 0.6694 0.6688 0.9593; 0.8360 0.9167 0.9715"}}, "run_times": ["one route's r²SCAN+rVV10 relaxations and elastic bands in our DFT code, with starts and steps from PET-MAD (96 atoms): 828 s on 8 vCPUs (Intel Xeon).", "a search for paths with PET-MAD, and its r²SCAN+rVV10 saddles in our DFT code, 2 runs (96 atoms): 2,226 to 6,712 s each on 16 vCPUs (Intel Xeon).", "r²SCAN+rVV10 single points in our DFT code, with a search for lower electronic states and Bader charges (96 atoms): 577 s on 8 vCPUs (Intel Xeon).", "the phases, bands and saddle relaxed again in r²SCAN, in our DFT code, with steps from PET-MAD (96 atoms): 1,086 s on 8 vCPUs (Intel Xeon).", "r²SCAN single points in our DFT code, with a search for lower electronic states (96 atoms): 212 s on 8 vCPUs (Intel Xeon).", "the phases, bands and saddle relaxed again in PBEsol, in our DFT code, with steps from PET-MAD (96 atoms): 279 s on 8 vCPUs (AMD EPYC).", "PBEsol single points in our DFT code, with a search for lower electronic states (96 atoms): 123 s on 8 vCPUs (Intel Xeon).", "the phases, bands and saddle relaxed again in LDA, in our DFT code, with steps from PET-MAD (96 atoms): 509 s on 8 vCPUs (Intel Xeon).", "LDA single points in our DFT code, with a search for lower electronic states (96 atoms): 371 s on 8 vCPUs (Intel Xeon).", "HSE06 single points in our DFT code, with a search for lower electronic states (96 atoms): 31 s on one H100.", "r²SCAN+rVV10 single points in our DFT code, with a search for lower electronic states and Berry phases (96 atoms): 214 s on 8 vCPUs (AMD EPYC).", "r²SCAN single points in our DFT code, with a search for lower electronic states and Berry phases (96 atoms): 884 s on 8 vCPUs (Intel Xeon).", "PBEsol single points in our DFT code, with a search for lower electronic states and Berry phases (96 atoms): 188 s on 8 vCPUs (AMD EPYC).", "LDA single points in our DFT code, with a search for lower electronic states and Berry phases (96 atoms): 186 s on 8 vCPUs (Intel Xeon)."]}